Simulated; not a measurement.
{"formula": "MoPd9Au2", "space_group": "P4/mmm", "property": "relaxed structure and formation energy", "method": {"name": "r²SCAN", "program": "dft", "known_error": "On alloys and other crystals with few anions or none in our tests, it missed measured formation enthalpies by 0.05 eV per atom and volumes by 1.5% on average. Its competing phases and elements may have used any of our builds. Put on one zero, their energies agreed within 0.13 meV per atom in nine of ten, but about one magnetic run in fifty ended in another state."}, "notes": ["A learned potential took the relaxation's first steps, and DFT finished it. No distortion of lower symmetry was looked for, except any that an order of spins or orbitals brings, so the crystal may be unstable against one.", "The values with spin–orbit coupling rest on a further run, with no atom moved and the spins started along c. All the others leave it out.", "The hull is built from a list of measured and predicted phases of these elements, in the same method. Most of those were relaxed by a learned potential and then loosely by DFT, which in a few left the potential's cell as it was.", "In our tests the cohesive energies of 22 transition metals missed by 0.4 eV per atom on average, and a compound carries its elements' errors in proportion.", "The states at the Fermi level are averaged over about 0.1 eV.", "A label such as Pd1 counts that element's sites, in the structure's order.", "The formation energy is relative to bcc Mo, fcc Pd (ferromagnetic in r²SCAN, unlike the real metal; the moments lower that metal by about 10 meV per Pd atom) and fcc Au.", "Our list of phases has no other structure of this formula, so none was compared."], "caution": "Some of these results are doubtful; see the notes after them.", "values": {"formation_energy_eV_per_atom": -0.073, "energy_above_hull_meV_per_atom": 25, "cohesive_energy_eV_per_atom": 4.19, "band_gap_eV": 0.0, "states_at_fermi_level_per_eV_per_atom": 0.94, "unenhanced_sommerfeld_coefficient_mJ_per_K2_per_mol_of_atoms": 2.22, "density_g_per_cm3": 13.06, "volume_Å3_per_atom": 15.33, "magnetic_order": "antiferromagnetic", "kind_of_order_is_decided_in_this_method": false, "net_moment_μB_per_formula_unit": 0.0, "formation_energy_with_spin_orbit_eV_per_atom": -0.077, "band_gap_with_spin_orbit_eV": 0.0, "states_at_fermi_level_with_spin_orbit_per_eV_per_atom": 0.94, "dimensions_of_bonding": 3, "is_polar": false, "nearest_neighbours_Å": {"Mo–Pd": 2.71, "Pd–Pd": 2.71, "Pd–Au": 2.78}, "neighbours": {"Mo": "12 Pd (8 at 2.71 and 4 at 2.78 Å) [cuboctahedron]", "Pd1": "8 Pd at 2.71 Å and 4 Mo at 2.78 Å [cuboctahedron]", "Pd2": "8 Pd (4 at 2.78 and 4 at 2.84 Å) and 4 Au at 2.80 Å [cuboctahedron]", "Pd3": "4 Au at 2.78 Å and 8 Pd (4 at 2.83 and 4 at 2.84 Å) [cuboctahedron]", "Pd4": "2 Mo at 2.71 Å, 8 Pd (2 at 2.71, 4 at 2.78 and 2 at 2.83 Å) and 2 Au at 2.87 Å [cuboctahedron]", "Au": "12 Pd (4 at 2.78, 4 at 2.80 and 4 at 2.87 Å) [cuboctahedron]"}, "shortest_distances_of_other_pairs_Å": {"Mo–Mo": 3.93, "Au–Au": 3.93, "Mo–Au": 3.95}, "lowest_mixture_of_other_formulas": [{"formula": "MoPd8", "space_group": "I4/mmm", "share_of_atoms": 0.625, "formation_energy_eV_per_atom": -0.092, "structure_is_from": "Alexandria"}, {"formula": "PdAu", "space_group": "I4_1/amd", "share_of_atoms": 0.333, "formation_energy_eV_per_atom": -0.111, "structure_is_from": "our own calculations"}, {"formula": "MoPd2", "space_group": "Immm", "share_of_atoms": 0.042, "formation_energy_eV_per_atom": -0.079, "structure_is_from": "the Materials Project"}], "energy_above_that_mixture_meV_per_atom": 25}, "structure": {"cell": {"a": 3.931, "c": 11.906}, "sites": [["Mo", "1a", 0, 0, 0], ["Pd", "1c", 0.5, 0.5, 0], ["Pd", "2e", 0, 0.5, 0.5], ["Pd", "2h", 0.5, 0.5, 0.3274], ["Pd", "4i", 0, 0.5, 0.1568], ["Au", "2g", 0, 0, 0.332]], "relaxed_in": "r²SCAN", "before_relaxation": {"source": "a calculated one from the Alexandria database", "space_group": "P4/mmm", "cell": {"a": 3.971, "c": 11.999}, "sites": [["Mo", "1a", 0, 0, 0], ["Pd", "1c", 0.5, 0.5, 0], ["Pd", "2e", 0, 0.5, 0.5], ["Pd", "2h", 0.5, 0.5, 0.3279], ["Pd", "4i", 0, 0.5, 0.1569], ["Au", "2g", 0, 0, 0.3316]]}}, "notes_on_the_results": {"notes": ["The magnetic order is undecided, since the lowest states are too close to rank with confidence. DFT often gives a metal weak moments that the real one lacks, so this one's may not be real."]}, "run_times": {"relaxation_and_ground_state": ["The learned potential PET-MAD, first guess at the structure, which DFT may not use (12 atoms): 11 s on 4 vCPUs (Intel Xeon).", "r²SCAN single point, 8 runs (12 atoms): from 13 s (243 k-points, light settings) to 36 s (800 k-points) on 4 vCPUs (AMD EPYC), summing to 3.2 min.", "r²SCAN single point, 9 runs (spin-polarised): from 16 s (24 atoms, 100 k-points, light settings) to 55 s (24 atoms, 400 k-points) on 16 vCPUs, summing to 4.2 min.", "r²SCAN relaxation, 3 runs (spin-polarised): from 17 s (12 atoms, 196 k-points, 5 steps) to 72 s (24 atoms, 400 k-points, 4 steps) on 16 vCPUs (AMD EPYC), summing to 2.2 min.", "r²SCAN single point, 2 runs (24 atoms, 128 k-points, spin-polarised, light settings): 57 to 67 s each on 16 vCPUs (AMD EPYC).", "r²SCAN single point with band energies (24 atoms, 400 k-points, bands at 65 k-points, spin-polarised): 68 s on 16 vCPUs (AMD EPYC).", "r²SCAN single point with density of states (24 atoms, 64 k-points, 512-point k-mesh for the density of states, spin-polarised): 42 s on 16 vCPUs (AMD EPYC).", "r²SCAN+SOC single point with density of states (24 atoms, 64 k-points, 512-point k-mesh for the density of states): 2.2 min on 16 vCPUs (AMD EPYC).", "Together these used 3.5 vCPU-hours."]}}